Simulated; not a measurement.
{"property": "hyperfine couplings of a paramagnetic defect, as ESR and ENDOR would see them", "host": "β-Si₃N₄", "formula": "Si3N4", "defect": "C on a site of Si next to Hf on a site of Si", "symbol": "C_Si–Hf_Si", "charge": -1, "spin_S": "1/2", "method": "Every coupling is calculated by DFT, and not measured, in the plane-wave PAW program VASP 6.6.1 (a patched build), with the tensors as in Szász, Hornos, Marsman and Gali (Phys. Rev. B 88, 075202). Each is under its method's name: the screened hybrid HSE06; DD-PBE0, an unscreened hybrid with a share of 1/ε∞ = 0.248 of exact exchange (with ε∞ from r²SCAN in our DFT code); the meta-GGA r²SCAN; or the GGA PBEsol. With less exact exchange a trapped carrier tends to spread further. The cell has 168 sites, on r²SCAN's lattice from our DFT code, with the Γ point alone, a cutoff of 400 eV and the PAW files C, Hf_sv, N and Si_GW. The starting structure and the spin came from an earlier search over sites, shapes and spins, in r²SCAN and HSE06 in our DFT code. HSE06 relaxed it at that spin, aiming at forces under 0.05 eV/Å. Each method was then made self-consistent at that one structure and spin, from HSE06's orbitals. The contact term includes VASP's perturbative term for the core's polarisation at C and N, which VASP finds with a GGA's potential in every method. It leaves out the frozen core's polarisation at Hf and Si. No quadrupole coupling is given for Hf, as the field gradient there depends too much on the PAW file or on spin–orbit coupling. The calculation is scalar-relativistic, with no spin–orbit coupling, and so has no g shift and no orbital term. It has no vibrations either. Nuclear spins, moments and abundances are from EasySpin's table, after Stone (IAEA INDC(NDS)-0658 and 0650).", "lab_check": "For nuclei other than transition-metal guests' own, the method passed its check against 73 measured couplings of 45 centres: HSE06's median error in a coupling's size was 7%, with 65 within 30%. DD-PBE0's was 7%, r²SCAN's 10% and PBEsol's 19%. HSE06's median error in 16 measured quadrupole couplings' sizes was 8%, and 58 of 71 centres had the point group of their source's model. Signs weren't checked, and many of the measured values were read from abstracts or from others' tables. Another 8 measured centres have no finished calculation.", "known_error": "In tests in HSE06 on a few centres, the largest coupling of the atom with the most spin changed by up to 7% in a cell twice as large (5 centres, in SiC, AlN, Si₃N₄ and HfO₂), by up to 3% with a higher cutoff and finer grids (9 centres), and by under 1% when relaxed further (10). In the first two of those tests, weaker couplings changed by up to 11% and 6%. All of those were at the Γ point. For five more centres in smaller cells of InGaZnO₄, In₂O₃ and ZnO, three of them at a mean-value point, the higher cutoff and finer grids changed none by over 4%. In narrower gaps the spin reaches further, and the errors are larger: for Se⁺ in Si, in PBEsol, 512 sites on a mesh changed the nearest Si's coupling by about 20%, and a weaker one by over a factor of two. Each PAW file was tested on a few small radicals or free ions, against all-electron X2C in PySCF in the same functional, with the coupling's operator by our own code. Each isotope below has VASP's error in a for the worst test with s-like spin, and for the worst with pure p or d spin, whose a comes from polarisation alone, where there was such a test. Those errors are percentages of the all-electron HSE06 value, and a positive one lies on the side away from zero. With p or d spin, much of r²SCAN's and PBEsol's difference from HSE06 in a is this error in the core's treatment, so b and the atoms' spins compare the functionals more fairly. The field gradients weren't tested in that way. Quadrupole couplings of B, Zn, Ga, Ge and In may be somewhat off. Searching 61 defects again, with three times the random moves, found a lower state at 7 of their 183 stable charges (4%).", "definitions": "Couplings are for H = S·A·I, with the state's whole spin S, and include the sign of the isotope's magnetic moment. The isotropic part a is the contact term. The axial part b is half of the dipolar principal value of largest size, so an axial tensor has a + 2b along its axis and a − b across it. At g = 2, 28.0 MHz splits a line by 1 mT. Vzz is the electric field gradient's principal value of largest size, and η is |Vxx − Vyy|/|Vzz|. In the methods other than HSE06, b and Vzz are from the principal values whose axes lie nearest to HSE06's. An atom's spin is the net spin, in electrons, of all the space that is nearer to it than to any other atom, so a vacancy's is shared among its neighbours. The parts by angular momentum are those within its PAW sphere, which misses much of a diffuse orbital and can take in some of a neighbour's. Places are in Å from the defect's middle. They and the axes are in the Cartesian frame of the primitive cell below. A small v is a vacancy.", "structure_in_HSE06": {"in_words": "One C lies 0.81 Å from a 4-fold site of Si, with 3 N at 1.38 to 1.46 Å. One Hf lies 0.56 Å from a 4-fold site of Si, with 5 N at 2.01 to 2.30 Å. Those two atoms are 2.97 Å apart.", "atoms_as_element_x_y_z_spin": ["C -0.11 1.48 0.00 0.63", "Hf 0.11 -1.48 0.00 0.03", "N 0.78 0.43 0.00 0.02", "N -0.67 1.87 1.29 0.06", "N -0.67 1.87 -1.29 0.06", "N -0.44 -2.43 -1.68 0.00", "N -0.44 -2.43 1.68 0.00", "N 2.06 -2.49 0.00 0.00", "N -1.96 -0.48 0.00 0.01"]}, "spin_on_all_atoms_by_element": {"HSE06": {"C": 0.63, "Hf": 0.03, "N": 0.22, "Si": 0.12}, "DD-PBE0": {"C": 0.63, "Hf": 0.03, "N": 0.22, "Si": 0.12}, "r²SCAN": {"C": 0.63, "Hf": 0.04, "N": 0.21, "Si": 0.12}, "PBEsol": {"C": 0.54, "Hf": 0.04, "N": 0.27, "Si": 0.15}}, "isotopes": {"¹³C": {"I": "1/2", "γ/2π_MHz/T": 10.708, "natural_abundance_percent": 1.07, "tests_on_radicals": {"with s-like spin": {"all_electron_a_in_HSE06_MHz": 288, "VASP's_error_percent": {"HSE06": 1, "r²SCAN": 9, "PBEsol": 5}}, "with pure p spin": {"all_electron_a_in_HSE06_MHz": 83.2, "VASP's_error_percent": {"HSE06": 5, "r²SCAN": 40, "PBEsol": 19}}, "VASP's_error_in_b_in_HSE06_percent": 3}}, "¹⁷⁷Hf": {"I": "7/2", "γ/2π_MHz/T": 1.728, "Q_barn": 3.37, "natural_abundance_percent": 18.6, "tests_on_radicals": {"with pure d spin": "none", "with s-like spin": {"all_electron_a_in_HSE06_MHz": 511, "VASP's_error_percent": {"HSE06": 10, "r²SCAN": 10, "PBEsol": 12}}, "VASP's_error_in_b_in_HSE06_percent": -7}}, "²⁹Si": {"I": "1/2", "γ/2π_MHz/T": -8.465, "natural_abundance_percent": 4.6832, "tests_on_radicals": {"with s-like spin": {"all_electron_a_in_HSE06_MHz": -416, "VASP's_error_percent": {"HSE06": 1, "r²SCAN": -5, "PBEsol": 2}}, "with pure p spin": {"all_electron_a_in_HSE06_MHz": -145, "VASP's_error_percent": {"HSE06": 3, "r²SCAN": -15, "PBEsol": 8}}, "VASP's_error_in_b_in_HSE06_percent": -1}}, "¹⁴N": {"I": "1", "γ/2π_MHz/T": 3.078, "Q_barn": 0.02044, "natural_abundance_percent": 99.632, "tests_on_radicals": {"with s-like spin": {"all_electron_a_in_HSE06_MHz": 127, "VASP's_error_percent": {"HSE06": 2, "r²SCAN": 13, "PBEsol": 5}}, "with pure p spin": {"all_electron_a_in_HSE06_MHz": 26.2, "VASP's_error_percent": {"HSE06": 6, "r²SCAN": 67, "PBEsol": 22}}, "VASP's_error_in_b_in_HSE06_percent": 3}}}, "about_the_shells": "No symmetry was imposed on the runs. The approximate point group has those of the crystal's operations that keep the nearby atoms within 0.07 Å (0.2 Å in a flexible network, if its bonds match), and the main spins and their couplings within 15%, in HSE06 or on a mesh if one was run. Spins and tensors are averaged over it, since the supercell and its k-point often have less symmetry than the defect. Where they split like nuclei by more than that, the group found is too low. A shell is the nuclei of one element that lie about as far from the defect's middle and whose principal values match within about 5% of the largest, by symmetry or by chance. Its values are their mean, and its place, neighbours and axis are those of one of them. Only the defect's own atoms, those with the most spin and the most strongly coupled are given, and none that lies nearly as close to the defect's image in the next cell. The values are for one frozen structure, whose spin can be gathered on fewer atoms than ESR finds. A real centre that hops or tunnels between like distortions shows their average, and one on another of the host's sites may differ.", "approximate_point_group": "Cs", "shells": [{"nucleus": "¹³C", "count": 1, "role": "the defect's own and the one with the most spin in HSE06", "place_Å": "-0.11 1.48 0.00", "neighbours": "3 N at 1.38 to 1.46 Å", "spin_on_each_atom": {"HSE06": 0.626, "DD-PBE0": 0.627, "r²SCAN": 0.634, "PBEsol": 0.544}, "spin_in_its_sphere_in_HSE06": {"s": 0.033, "p": 0.383}, "isotropic_a_MHz": {"HSE06": 141, "DD-PBE0": 140, "r²SCAN": 195, "PBEsol": 96.9}, "core's_part_of_a_in_HSE06_MHz": -89.1, "axial_b_MHz": {"HSE06": 74.2, "DD-PBE0": 74.4, "r²SCAN": 78.3, "PBEsol": 64.5}, "principal_values_in_HSE06_MHz": [289, 67.3, 65.8], "axis_of_b_in_HSE06": "0.67 0.74 0.00"}, {"nucleus": "¹⁷⁷Hf", "count": 1, "role": "the defect's own", "place_Å": "0.11 -1.48 0.00", "from_the_nearest_atom_with_the_most_spin_Å": 2.97, "neighbours": "5 N at 2.01 to 2.30 Å", "spin_on_each_atom": {"HSE06": 0.032, "DD-PBE0": 0.032, "r²SCAN": 0.035, "PBEsol": 0.039}, "spin_in_its_sphere_in_HSE06": {"s": 0.002, "p": 0.001, "d": 0.034}, "isotropic_a_MHz": {"HSE06": 52.0, "DD-PBE0": 52.6, "r²SCAN": 49.7, "PBEsol": 49.7}, "axial_b_MHz": {"HSE06": -0.82, "DD-PBE0": -0.83, "r²SCAN": -0.71, "PBEsol": -1.07}, "principal_values_in_HSE06_MHz": [53.4, 52.3, 50.4], "axis_of_b_in_HSE06": "0.89 -0.45 0.00"}, {"nucleus": "²⁹Si", "count": 1, "place_Å": "2.45 0.71 0.01", "from_the_nearest_atom_with_the_most_spin_Å": 2.68, "neighbours": "4 N at 1.69 to 1.73 Å", "spin_on_each_atom": {"HSE06": 0.026, "DD-PBE0": 0.026, "r²SCAN": 0.026, "PBEsol": 0.027}, "spin_in_its_sphere_in_HSE06": {"s": 0.01, "p": 0.016, "d": 0.001}, "isotropic_a_MHz": {"HSE06": -94.8, "DD-PBE0": -95.0, "r²SCAN": -95.6, "PBEsol": -95.5}, "axial_b_MHz": {"HSE06": -5.74, "DD-PBE0": -5.76, "r²SCAN": -5.62, "PBEsol": -5.82}, "principal_values_in_HSE06_MHz": [-106, -89.1, -89.0], "axis_of_b_in_HSE06": "1.00 -0.03 0.00"}, {"nucleus": "²⁹Si", "count": 2, "place_Å": "-0.68 0.88 -2.76", "from_the_nearest_atom_with_the_most_spin_Å": 2.89, "neighbours": "4 N at 1.73 to 1.78 Å", "spin_on_each_atom": {"HSE06": 0.023, "DD-PBE0": 0.023, "r²SCAN": 0.024, "PBEsol": 0.026}, "spin_in_its_sphere_in_HSE06": {"s": 0.005, "p": 0.008, "d": 0.004}, "isotropic_a_MHz": {"HSE06": -42.9, "DD-PBE0": -42.7, "r²SCAN": -46.3, "PBEsol": -50.8}, "axial_b_MHz": {"HSE06": -3.2, "DD-PBE0": -3.2, "r²SCAN": -3.33, "PBEsol": -3.29}, "principal_values_in_HSE06_MHz": [-49.3, -40.2, -39.2], "axis_of_b_in_HSE06": "-0.48 0.40 0.78"}, {"nucleus": "²⁹Si", "count": 2, "place_Å": "-0.86 3.60 1.42", "from_the_nearest_atom_with_the_most_spin_Å": 2.65, "neighbours": "4 N at 1.73 to 1.74 Å", "spin_on_each_atom": {"HSE06": 0.015, "DD-PBE0": 0.015, "r²SCAN": 0.014, "PBEsol": 0.018}, "spin_in_its_sphere_in_HSE06": {"s": 0.003, "p": 0.004, "d": 0.003}, "isotropic_a_MHz": {"HSE06": -28.7, "DD-PBE0": -28.8, "r²SCAN": -30.1, "PBEsol": -29.1}, "axial_b_MHz": {"HSE06": -1.91, "DD-PBE0": -1.91, "r²SCAN": -1.96, "PBEsol": -1.92}, "principal_values_in_HSE06_MHz": [-32.6, -27.3, -26.3], "axis_of_b_in_HSE06": "-0.44 0.84 -0.32"}, {"nucleus": "¹⁴N", "count": 2, "place_Å": "-2.08 -0.14 -2.87", "from_the_nearest_atom_with_the_most_spin_Å": 3.84, "neighbours": "3 Si at 1.73 to 1.75 Å", "spin_on_each_atom": {"HSE06": 0.01, "DD-PBE0": 0.01, "r²SCAN": 0.01, "PBEsol": 0.012}, "spin_in_its_sphere_in_HSE06": {"s": 0.002, "p": 0.004}, "isotropic_a_MHz": {"HSE06": 6.53, "DD-PBE0": 6.5, "r²SCAN": 7.29, "PBEsol": 8.12}, "core's_part_of_a_in_HSE06_MHz": -0.21, "axial_b_MHz": {"HSE06": 0.4, "DD-PBE0": 0.4, "r²SCAN": 0.42, "PBEsol": 0.43}, "principal_values_in_HSE06_MHz": [7.32, 6.15, 6.12], "axis_of_b_in_HSE06": "0.33 0.79 0.52", "quadrupole_coupling_eQVzz/h_MHz": {"HSE06": -2.36, "DD-PBE0": -2.36, "r²SCAN": -2.29, "PBEsol": -2.19}, "η_in_HSE06": 0.17}, {"nucleus": "¹⁴N", "count": 1, "place_Å": "0.78 0.43 0.00", "from_the_nearest_atom_with_the_most_spin_Å": 1.38, "neighbours": "1 C at 1.38 Å, 1 Si at 1.69 Å and 1 Hf at 2.03 Å", "spin_on_each_atom": {"HSE06": 0.025, "DD-PBE0": 0.025, "r²SCAN": 0.02, "PBEsol": 0.032}, "spin_in_its_sphere_in_HSE06": {"s": -0.002}, "isotropic_a_MHz": {"HSE06": -5.41, "DD-PBE0": -5.44, "r²SCAN": -3.63, "PBEsol": -3.71}, "core's_part_of_a_in_HSE06_MHz": -0.25, "axial_b_MHz": {"HSE06": 1.65, "DD-PBE0": 1.66, "r²SCAN": 1.56, "PBEsol": 1.62}, "principal_values_in_HSE06_MHz": [-7.25, -6.88, -2.1], "axis_of_b_in_HSE06": "0.54 0.84 0.00", "quadrupole_coupling_eQVzz/h_MHz": {"HSE06": 3.2, "DD-PBE0": 3.21, "r²SCAN": 3.27, "PBEsol": 2.99}, "η_in_HSE06": 0.64}, {"nucleus": "¹⁴N", "count": 2, "place_Å": "-0.67 1.87 1.29", "from_the_nearest_atom_with_the_most_spin_Å": 1.46, "neighbours": "1 C at 1.46 Å and 2 Si at 1.74 to 1.78 Å", "spin_on_each_atom": {"HSE06": 0.059, "DD-PBE0": 0.059, "r²SCAN": 0.053, "PBEsol": 0.068}, "spin_in_its_sphere_in_HSE06": {"p": 0.017}, "isotropic_a_MHz": {"HSE06": 1.16, "DD-PBE0": 1.06, "r²SCAN": 4.07, "PBEsol": 2.45}, "core's_part_of_a_in_HSE06_MHz": -1.67, "axial_b_MHz": {"HSE06": 3.0, "DD-PBE0": 2.99, "r²SCAN": 2.86, "PBEsol": 2.95}, "principal_values_in_HSE06_MHz": [7.16, -2.02, -1.65], "axis_of_b_in_HSE06": "0.89 0.41 -0.17", "quadrupole_coupling_eQVzz/h_MHz": {"HSE06": -3.35, "DD-PBE0": -3.35, "r²SCAN": -3.32, "PBEsol": -3.07}, "η_in_HSE06": 0.95}], "agreement_between_methods": {"about": "Each is against HSE06. The overlap is 1 − Σ|s − s′|/Σ(|s| + |s′|) over all atoms, and is 1 where their spins are the same. The counts and the mean are over the shells above that have a principal value of 5 MHz or more in HSE06, and the mean is of the changes' sizes, in the principal value whose axis lies nearest to that of HSE06's largest. DD-PBE0 has nearly HSE06's share of exact exchange in this host, so their agreement is little test.", "DD-PBE0": {"overlap_of_the_atoms'_spins": 1.0, "shells_with_the_same_sign_of_a": "8 of 8", "same_strongest_shell": true, "mean_change_in_the_largest_principal_value_percent": 1}, "r²SCAN": {"overlap_of_the_atoms'_spins": 0.98, "shells_with_the_same_sign_of_a": "8 of 8", "same_strongest_shell": true, "mean_change_in_the_largest_principal_value_percent": 14}, "PBEsol": {"overlap_of_the_atoms'_spins": 0.92, "shells_with_the_same_sign_of_a": "8 of 8", "same_strongest_shell": true, "mean_change_in_the_largest_principal_value_percent": 13}}, "host_crystal": {"space_group": "P6_3/m", "primitive_cell_Å": ["0.0000 0.0000 -2.9061", "3.8027 -6.5865 0.0000", "-7.6055 0.0000 0.0000"], "supercell_matrix": [[0, 2, 1], [0, 1, -1], [-4, -1, 0]], "nearest_image_Å": 13.2}, "run_times": ["a rough start in PBEsol or PBEsol+U, an HSE06 relaxation, and the couplings in HSE06 and then in the three other methods, in VASP (168 atoms): 4,296 s on 16 vCPUs (AMD EPYC)."]}